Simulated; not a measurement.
{"formula": "LaMn2C2", "space_group": "Fddd", "property": "magnetic moments under pressure", "method": {"name": "r²SCAN, from cells of slightly less and more volume with the shape and atoms relaxed, at 0 K", "program": "dft", "known_error": "In our tests of r²SCAN on three strongly magnetic metals, the net moment's fall with pressure was within 12% of the measured one in two of them, but three times too small in YFe₂, and in 29 crystals whose d ln m/d ln V was 1 or more, another meta-GGA found no magnetic order in half, and typically differed by a factor of two in the rest."}, "notes": ["r²SCAN can give V, Cr or Mn moments that are too large, or that the real metal lacks, and may then make it far too soft. In one test, on ten metals in which a third or more of the atoms were of those elements and had at least 1 μB, three bulk moduli were 24 to 43% below the measured ones, and the rest within 18%.", "The remaining notes are on the crystal's structure and ground state.", "r²SCAN can give a metal moments that are too large, or that the real one lacks, and can choose the wrong order."], "caution": "The crystal's structure or ground state is in some doubt; see the notes after the results.", "structure": {"origin_choice": 2, "cell": {"a": 6.286, "b": 8.865, "c": 9.366}, "sites": [["La", "8a", 0.125, 0.125, 0.125], ["Mn", "16g", 0.125, 0.125, 0.4916], ["C", "16f", 0.125, 0.4414, 0.125]], "relaxed_in": "r²SCAN", "starting_structure": "a calculated one from the Alexandria database"}, "values": {"log_moment_slope_with_log_volume": 2.63, "hydrostatic_bulk_modulus_GPa": 115}, "ground_state": {"method": "r²SCAN", "program": "dft", "energy_above_hull_meV_per_atom": 93, "magnetic_order": "antiferromagnetic"}, "notes_on_the_results": {"notes": ["With 2% less and more volume (steps of 0.02 in ln V), and the shape and atoms relaxed, in the same magnetic order, the pressure changes by +2.39 and −2.22 GPa, which is a bulk modulus of 115 GPa. Each 1% of volume changes a by 0.36%, b by 0.37% and c by 0.27%.", "The integral of the spin density's size, which is 1.13 μB per atom, changes by −5.46% when squeezed and by +5.04% when stretched, so d ln m/d ln V is 2.63.", "The remaining notes are on the crystal's structure and ground state.", "Another structure of this formula, one from OQMD in space group I4/mmm, lies 30 meV per atom below the crystal."]}, "run_times": {"this_property": ["r²SCAN relaxation in a fixed cell, 8 runs (10 atoms, 9×9×9 k-mesh, spin-polarised): from 20 s (1 step) to 52 s (4 steps) on 16 vCPUs (AMD EPYC), summing to 4.8 min."]}}